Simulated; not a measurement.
{"material": "ScRh₃ on AlGaN₂(10-10)", "family": "contacts to nitride semiconductors", "design": {"semiconductor": "AlGaN2", "face": "(10-10)", "contact": "ScRh3"}, "name": "ScRh₃ on AlGaN₂(10-10)", "semiconductor": "AlGaN2", "semiconductor_face": "(10-10)", "contact": "ScRh3", "contact_structure": "relaxed from COD 2310176", "contact_space_group": "Pm-3m", "spin": "none, so any magnetic order is left out", "terminating_element": null, "segregated_element": null, "method": "Periodic cells of alternating semiconductor and contact, each with two interfaces and its own orientation of the contact, which takes the strain. The learned potential PET-MAD chose each cell's endings and arrangement. Our DFT code then relaxed all but the semiconductor's middle in r²SCAN (PAW, 480 eV). A barrier joins r²SCAN's Fermi level to the bulk's HSE06 band edges through the electrostatic potential in that middle, with spin–orbit coupling in the valence edge. It is the named face's, and the interface energy is the mean of that face's and the opposite one's. The interface energy is against the bulk semiconductor and the strained contact, whose strain energy is the learned potential's, at the chemical potentials given, which are in the middle of any range that is left free, and against the pure element for any added atoms. That with no reservoir has each cell at the potentials that favour it least, of those that the two crystals allow with the difference between the two mixed elements held as given. A relaxation has settled once its forces are under 0.12 eV/Å and the next step promises under 0.03 eV, or once they are under 0.35 eV/Å and two steps have gained under 0.03 eV.", "check_against_measurements": {"summary": "This method failed its comparison with measurements on such contacts. Against published electron barriers of 13 contacts on GaN and AlN, it was 1.16 eV off (root mean square), though studies of n-type and p-type layers differ by more than that among themselves. Within one study, the difference between two contacts was 1.00 eV off, which is worse than the 0.42 eV of predicting none. AlGaN₂, BN, most compounds and interface energies are unchecked. That comparison came before the search was made to favour stoichiometric faces, and a rerun of most of its cases was still worse than predicting none. The calculated gaps of GaN and AlN are 3.15 and 5.61 eV, against a measured 3.43 (Liu et al., MRS Proceedings) and 6.02 (Physical Review B 82, 075208, 2010). So these values are this method's, and aren't known to be a real contact's.", "properties": {}}, "notes": ["with one cell, the barrier is that of the arrangement found, and another search could give a different one", "this face is nonpolar, but the ordered crystal's two sides differ, so the barrier is one side's, and is rough, as the potential's slope in the semiconductor's middle is followed in a straight line to the face", "every interface is clean and at 0 K; the search lets the outer 3 to 4 Å of each crystal mix, which for a reactive metal can take up most or all of the contact, as that may be only 11 Å thick", "the search is short and can miss the lowest arrangement, and the barriers have no image lowering or band bending", "the k-mesh is shifted to leave out the zone's centre, so states at a band's very edge aren't sampled; a negative barrier means that the Fermi level lies in the band, and its size is rough", "VASP supplied the band edges' small steps from the k-mesh to the true extrema, and the spin–orbit shift", "the two mixed elements' chemical potentials differ as the energies of formation of AlN and GaN do, or as nearly as the contact allows", "in choosing the cells, any more or less N than a stoichiometric face has was priced at whichever end of the semiconductor's range of chemical potentials favours it least", "AlGaN₂ is an ordered crystal, which stands for the alloy with equal parts"], "electron_barrier_eV": 2.06, "hole_barrier_eV": 2.12, "hse06_band_gap_eV": 4.18, "interface_energy_J_per_m2": 0.68, "interface_energy_with_no_reservoir_J_per_m2": 1.39, "values_are": "means over the cells", "cells_without_a_result": 0, "barrier_standard_error_eV": 0.27, "barrier_standard_error_is": "from the 0.27 eV by which such a contact's cells usually scatter", "chemical_potentials_against_the_elements_eV": {"Al": -2.6, "Ga": -0.65, "N": -0.65, "Sc": -1.31, "Rh": -0.44}, "cells": [{"contact_face": "(110)", "contact_strains_percent": [6.8, -6.8], "area_angstrom2": 64.1, "formula": "Al32Ga37N69Rh35Sc16", "electron_barrier_eV": 2.06, "hole_barrier_eV": 2.12, "interface_energy_J_per_m2": 0.68, "rough_electron_barrier_at_the_opposite_face_eV": 2.25, "k_mesh": [4, 4, 1], "largest_force_eV_per_angstrom": 0.1, "relaxation_settled": true, "thickest_mixed_layer_angstrom": 1.1, "contact_atoms": 51, "contact_atoms_over_3.6_angstrom_from_the_semiconductors": 26, "structure_from_the_learned_potential": {"lattice_angstrom": [[6.291, 0.0, 0.0], [0.0, 10.195, 0.0], [-2.676, -3.645, 36.415]], "species": ["Sc", "Sc", "Sc", "Rh", "Rh", "Rh", "Rh", "Rh", "Rh", "Rh", "Rh", "Rh", "Sc", "Sc", "Sc", "Ga", "Sc", "Ga", "Ga", "Ga", "N", "N", "N", "N", "N", "Al", "N", "N", "Al", "N", "Al", "Al", "Ga", "Ga", "N", "N", "Ga", "Ga", "N", "N", "Al", "N", "Al", "N", "Al", "N", "Al", "N", "Ga", "N", "Ga", "N", "Ga", "N", "Ga", "N", "Al", "N", "Al", "N", "Al", "N", "Al", "N", "Ga", "N", "Ga", "N", "Ga", "N", "Ga", "N", "Al", "N", "Al", "N", "Al", "N", "Al", "N", "Ga", "N", "Ga", "N", "Ga", "N", "Ga", "N", "Al", "N", "Al", "N", "Al", "N", "Al", "N", "Ga", "N", "Ga", "N", "Ga", "N", "Ga", "N", "Al", "N", "Al", "N", "Al", "N", "Al", "N", "Ga", "N", "Ga", "N", "Ga", "N", "Ga", "N", "Al", "Al", "Al", "Al", "N", "N", "N", "N", "N", "N", "N", "Ga", "N", "Ga", "Ga", "Ga", "Al", "Al", "Al", "N", "Al", "N", "N", "N", "N", "N", "N", "Ga", "Ga", "N", "Ga", "Ga", "Rh", "Sc", "Sc", "Sc", "Rh", "Ga", "N", "Rh", "Rh", "Rh", "Rh", "Rh", "Rh", "Sc", "Sc", "Rh", "Rh", "Rh", "Sc", "Rh", "Rh", "Rh", "Rh", "Rh", "Rh", "Rh", "Rh", "Rh", "Sc", "Sc", "Sc", "Rh", "Rh", "Rh", "Rh", "Rh", "Rh"], "cartesian_positions_angstrom": [[5.384, 6.53, -14.562], [3.637, 10.256, -14.588], [1.177, 3.684, -14.63], [5.411, 1.942, -14.521], [3.419, 4.877, -14.524], [1.335, 9.054, -14.21], [1.474, 1.372, -13.488], [1.544, 6.518, -13.603], [3.42, 8.08, -12.712], [3.41, 2.795, -12.644], [5.954, 8.119, -12.54], [6.102, 3.145, -12.354], [3.237, 5.268, -11.668], [6.187, 0.363, -11.642], [3.128, 0.263, -11.513], [0.108, 5.428, -11.52], [1.549, 7.816, -10.653], [1.555, 2.57, -10.638], [4.651, 7.689, -10.482], [4.649, 2.604, -10.455], [1.664, 5.785, -10.391], [4.802, 5.749, -10.382], [1.495, 0.471, -10.357], [4.688, 0.67, -10.284], [1.579, 3.2, -8.759], [1.594, 5.12, -8.65], [4.709, 8.323, -8.658], [4.708, 3.243, -8.654], [4.749, 5.132, -8.614], [1.569, 8.326, -8.62], [4.71, 10.224, -8.563], [1.553, 10.206, -8.556], [0.01, 2.552, -7.76], [3.129, 2.551, -7.746], [3.161, 5.678, -7.715], [0.026, 5.673, -7.706], [0.009, 7.635, -7.726], [3.128, 7.64, -7.72], [3.131, 0.597, -7.677], [6.279, 0.599, -7.671], [3.144, 0.011, -5.882], [3.149, 8.309, -5.907], [3.148, 5.108, -5.9], [3.14, 3.212, -5.925], [-0.001, 0.011, -5.88], [-0.006, 8.308, -5.912], [0.006, 5.105, -5.896], [0.004, 3.21, -5.932], [1.573, 7.647, -4.994], [1.573, 5.681, -4.994], [1.573, 2.55, -4.994], [1.573, 0.584, -4.994], [4.718, 7.647, -4.994], [4.718, 5.681, -4.994], [4.718, 2.55, -4.994], [4.718, 0.584, -4.994], [4.718, 0.012, -3.178], [4.718, 8.314, -3.178], [4.718, 5.109, -3.178], [4.718, 3.217, -3.178], [1.573, 0.012, -3.178], [1.573, 8.314, -3.178], [1.573, 5.109, -3.178], [1.573, 3.217, -3.178], [3.145, 7.647, -2.27], [3.145, 5.681, -2.27], [3.145, 2.55, -2.27], [3.145, 0.584, -2.27], [0.0, 7.647, -2.27], [0.0, 5.681, -2.27], [0.0, 2.55, -2.27], [0.0, 0.584, -2.27], [0.0, 0.012, -0.454], [0.0, 8.314, -0.454], [0.0, 5.109, -0.454], [0.0, 3.217, -0.454], [3.145, 0.012, -0.454], [3.145, 8.314, -0.454], [3.145, 5.109, -0.454], [3.145, 3.217, -0.454], [4.718, 7.647, 0.454], [4.718, 5.681, 0.454], [4.718, 2.55, 0.454], [4.718, 0.584, 0.454], [1.573, 7.647, 0.454], [1.573, 5.681, 0.454], [1.573, 2.55, 0.454], [1.573, 0.584, 0.454], [1.573, 0.012, 2.27], [1.573, 8.314, 2.27], [1.573, 5.109, 2.27], [1.573, 3.217, 2.27], [4.718, 0.012, 2.27], [4.718, 8.314, 2.27], [4.718, 5.109, 2.27], [4.718, 3.217, 2.27], [0.0, 7.647, 3.178], [0.0, 5.681, 3.178], [0.0, 2.55, 3.178], [0.0, 0.584, 3.178], [3.145, 7.647, 3.178], [3.145, 5.681, 3.178], [3.145, 2.55, 3.178], [3.145, 0.584, 3.178], [3.145, 0.012, 4.994], [3.145, 8.314, 4.994], [3.145, 5.109, 4.994], [3.145, 3.217, 4.994], [0.0, 0.012, 4.994], [0.0, 8.314, 4.994], [0.0, 5.109, 4.994], [0.0, 3.217, 4.994], [1.573, 7.651, 5.91], [1.573, 5.686, 5.897], [1.571, 2.556, 5.907], [1.57, 0.588, 5.9], [4.718, 7.653, 5.903], [4.717, 5.691, 5.885], [4.722, 2.549, 5.892], [4.718, 0.586, 5.902], [4.718, 5.114, 7.68], [1.563, 10.209, 7.702], [1.575, 5.118, 7.705], [4.72, 10.212, 7.709], [4.733, 3.218, 7.711], [1.569, 3.218, 7.74], [4.719, 8.321, 7.736], [1.572, 8.313, 7.752], [6.277, 5.687, 8.577], [3.16, 5.695, 8.586], [3.134, 0.593, 8.594], [3.167, 2.555, 8.603], [6.29, 0.586, 8.622], [3.16, 7.652, 8.649], [6.279, 7.647, 8.648], [6.281, 2.548, 8.651], [6.259, 5.1, 10.37], [3.19, 5.108, 10.393], [3.105, 0.067, 10.388], [3.227, 3.226, 10.421], [6.278, 10.228, 10.433], [6.266, 8.338, 10.507], [6.27, 3.215, 10.506], [3.171, 8.361, 10.524], [1.57, 5.72, 11.07], [4.7, 0.612, 11.285], [4.728, 5.689, 11.279], [1.565, 7.63, 11.288], [1.641, 2.666, 11.312], [1.556, 0.653, 11.369], [4.737, 7.619, 11.505], [4.702, 2.569, 11.555], [1.354, 5.694, 13.093], [4.009, 10.152, 13.134], [4.974, 5.22, 13.323], [0.647, 0.956, 13.332], [2.692, 3.406, 13.511], [2.324, 7.809, 13.887], [5.745, 9.532, 14.117], [4.778, 7.724, 14.275], [4.96, 2.587, 14.328], [2.837, 1.246, 14.922], [0.712, 4.063, 14.997], [2.905, 5.697, 15.121], [1.118, 9.481, 15.303], [4.903, 9.936, 16.14], [0.571, 6.525, 16.189], [2.854, 7.988, 16.401], [4.886, 4.711, 16.37], [0.518, 1.73, 16.185], [2.746, 3.25, 16.5], [2.62, 0.372, 17.418], [4.87, 7.235, 17.755], [0.611, 3.971, 17.824], [4.737, 2.16, 17.666], [0.654, 8.816, 17.819], [2.737, 5.637, 17.768], [2.676, 3.113, 19.23], [4.794, 9.849, 18.92], [0.669, 6.373, 19.172], [0.624, 1.357, 18.94], [2.734, 8.102, 19.177], [4.841, 4.742, 19.214], [0.587, 9.085, 20.513], [2.839, 5.475, 20.597], [4.875, 2.154, 20.33], [2.687, 0.54, 20.226], [4.857, 7.37, 20.449], [0.527, 3.95, 20.816]]}, "structure_relaxed_in_r2scan": {"lattice_angstrom": [[6.291, 0.0, 0.0], [0.0, 10.195, 0.0], [-2.658, -3.515, 36.381]], "species": ["Sc", "Sc", "Sc", "Rh", "Rh", "Rh", "Rh", "Rh", "Rh", "Rh", "Rh", "Rh", "Sc", "Sc", "Sc", "Ga", "Sc", "Ga", "Ga", "Ga", "N", "N", "N", "N", "N", "Al", "N", "N", "Al", "N", "Al", "Al", "Ga", "Ga", "N", "N", "Ga", "Ga", "N", "N", "Al", "N", "Al", "N", "Al", "N", "Al", "N", "Ga", "N", "Ga", "N", "Ga", "N", "Ga", "N", "Al", "N", "Al", "N", "Al", "N", "Al", "N", "Ga", "N", "Ga", "N", "Ga", "N", "Ga", "N", "Al", "N", "Al", "N", "Al", "N", "Al", "N", "Ga", "N", "Ga", "N", "Ga", "N", "Ga", "N", "Al", "N", "Al", "N", "Al", "N", "Al", "N", "Ga", "N", "Ga", "N", "Ga", "N", "Ga", "N", "Al", "N", "Al", "N", "Al", "N", "Al", "N", "Ga", "N", "Ga", "N", "Ga", "N", "Ga", "N", "Al", "Al", "Al", "Al", "N", "N", "N", "N", "N", "N", "N", "Ga", "N", "Ga", "Ga", "Ga", "Al", "Al", "Al", "N", "Al", "N", "N", "N", "N", "N", "N", "Ga", "Ga", "N", "Ga", "Ga", "Rh", "Sc", "Sc", "Sc", "Rh", "Ga", "N", "Rh", "Rh", "Rh", "Rh", "Rh", "Rh", "Sc", "Sc", "Rh", "Rh", "Rh", "Sc", "Rh", "Rh", "Rh", "Rh", "Rh", "Rh", "Rh", "Rh", "Rh", "Sc", "Sc", "Sc", "Rh", "Rh", "Rh", "Rh", "Rh", "Rh"], "cartesian_positions_angstrom": [[5.341, 6.42, -14.525], [3.69, 10.053, -14.595], [1.09, 3.615, -14.676], [5.516, 1.596, -14.458], [3.335, 4.819, -14.537], [1.255, 9.052, -14.141], [1.75, 1.403, -13.588], [1.479, 6.494, -13.596], [3.294, 8.061, -12.642], [3.465, 2.92, -12.563], [5.836, 8.174, -12.565], [6.169, 3.138, -12.376], [3.176, 5.332, -11.651], [6.252, 0.444, -11.682], [3.152, 0.304, -11.532], [0.046, 5.438, -11.517], [1.473, 7.857, -10.643], [1.597, 2.613, -10.651], [4.61, 7.706, -10.49], [4.69, 2.631, -10.451], [1.603, 5.822, -10.372], [4.747, 5.764, -10.361], [1.529, 0.46, -10.361], [4.736, 0.68, -10.311], [1.587, 3.212, -8.755], [1.58, 5.129, -8.64], [4.709, 8.332, -8.659], [4.723, 3.248, -8.643], [4.733, 5.135, -8.604], [1.564, 8.333, -8.608], [4.724, 10.231, -8.581], [1.563, 10.21, -8.558], [0.02, 2.557, -7.761], [3.138, 2.556, -7.752], [3.148, 5.687, -7.706], [0.014, 5.684, -7.697], [0.0, 7.639, -7.726], [3.128, 7.644, -7.726], [3.144, 0.604, -7.684], [6.29, 0.606, -7.673], [3.146, 0.012, -5.889], [3.148, 8.31, -5.906], [3.145, 5.108, -5.9], [3.141, 3.213, -5.923], [-0.001, 0.012, -5.885], [-0.006, 8.31, -5.908], [0.003, 5.105, -5.896], [0.006, 3.211, -5.927], [1.573, 7.647, -4.994], [1.573, 5.681, -4.994], [1.573, 2.55, -4.994], [1.573, 0.584, -4.994], [4.718, 7.647, -4.994], [4.718, 5.681, -4.994], [4.718, 2.55, -4.994], [4.718, 0.584, -4.994], [4.718, 0.012, -3.178], [4.718, 8.314, -3.178], [4.718, 5.109, -3.178], [4.718, 3.217, -3.178], [1.573, 0.012, -3.178], [1.573, 8.314, -3.178], [1.573, 5.109, -3.178], [1.573, 3.217, -3.178], [3.145, 7.647, -2.27], [3.145, 5.681, -2.27], [3.145, 2.55, -2.27], [3.145, 0.584, -2.27], [0.0, 7.647, -2.27], [0.0, 5.681, -2.27], [0.0, 2.55, -2.27], [0.0, 0.584, -2.27], [0.0, 0.012, -0.454], [0.0, 8.314, -0.454], [0.0, 5.109, -0.454], [0.0, 3.217, -0.454], [3.145, 0.012, -0.454], [3.145, 8.314, -0.454], [3.145, 5.109, -0.454], [3.145, 3.217, -0.454], [4.718, 7.647, 0.454], [4.718, 5.681, 0.454], [4.718, 2.55, 0.454], [4.718, 0.584, 0.454], [1.573, 7.647, 0.454], [1.573, 5.681, 0.454], [1.573, 2.55, 0.454], [1.573, 0.584, 0.454], [1.573, 0.012, 2.27], [1.573, 8.314, 2.27], [1.573, 5.109, 2.27], [1.573, 3.217, 2.27], [4.718, 0.012, 2.27], [4.718, 8.314, 2.27], [4.718, 5.109, 2.27], [4.718, 3.217, 2.27], [0.0, 7.647, 3.178], [0.0, 5.681, 3.178], [0.0, 2.55, 3.178], [0.0, 0.584, 3.178], [3.145, 7.647, 3.178], [3.145, 5.681, 3.178], [3.145, 2.55, 3.178], [3.145, 0.584, 3.178], [3.145, 0.012, 4.994], [3.145, 8.314, 4.994], [3.145, 5.109, 4.994], [3.145, 3.217, 4.994], [0.0, 0.012, 4.994], [0.0, 8.314, 4.994], [0.0, 5.109, 4.994], [0.0, 3.217, 4.994], [1.572, 7.65, 5.914], [1.573, 5.688, 5.895], [1.57, 2.555, 5.91], [1.57, 0.589, 5.9], [4.718, 7.652, 5.906], [4.717, 5.692, 5.88], [4.722, 2.547, 5.895], [4.718, 0.586, 5.9], [4.717, 5.112, 7.678], [1.561, 10.208, 7.707], [1.575, 5.119, 7.706], [4.717, 10.211, 7.712], [4.733, 3.215, 7.71], [1.569, 3.219, 7.739], [4.717, 8.32, 7.735], [1.569, 8.312, 7.754], [6.275, 5.693, 8.568], [3.161, 5.698, 8.58], [3.133, 0.595, 8.594], [3.165, 2.552, 8.608], [6.288, 0.588, 8.621], [3.157, 7.652, 8.657], [6.275, 7.649, 8.659], [6.283, 2.547, 8.659], [6.253, 5.099, 10.36], [3.191, 5.105, 10.386], [3.1, 0.069, 10.395], [3.228, 3.226, 10.413], [6.271, 10.231, 10.439], [6.259, 8.342, 10.511], [6.271, 3.217, 10.5], [3.164, 8.36, 10.515], [1.568, 5.732, 11.039], [4.695, 0.611, 11.288], [4.728, 5.699, 11.27], [1.56, 7.627, 11.297], [1.644, 2.694, 11.34], [1.55, 0.666, 11.362], [4.724, 7.632, 11.523], [4.706, 2.569, 11.56], [1.335, 5.658, 13.053], [4.014, 10.157, 13.148], [4.997, 5.245, 13.313], [0.67, 0.956, 13.312], [2.685, 3.394, 13.512], [2.283, 7.796, 13.851], [5.746, 9.55, 14.133], [4.759, 7.724, 14.242], [5.014, 2.622, 14.232], [2.932, 1.273, 14.968], [0.737, 4.043, 15.034], [2.885, 5.687, 15.066], [1.149, 9.505, 15.3], [4.938, 9.875, 16.168], [0.571, 6.523, 16.218], [2.837, 7.968, 16.37], [4.895, 4.795, 16.305], [0.548, 1.706, 16.157], [2.793, 3.263, 16.569], [2.624, 0.331, 17.414], [4.866, 7.259, 17.716], [0.613, 3.953, 17.764], [4.754, 2.102, 17.642], [0.663, 8.831, 17.87], [2.738, 5.64, 17.75], [2.652, 3.144, 19.242], [4.765, 9.845, 18.936], [0.665, 6.339, 19.151], [0.63, 1.351, 18.94], [2.719, 8.081, 19.196], [4.857, 4.741, 19.114], [0.627, 9.07, 20.623], [2.891, 5.502, 20.535], [4.881, 2.209, 20.298], [2.653, 0.54, 20.246], [4.898, 7.406, 20.37], [0.492, 4.004, 20.842]]}}], "notes_on_the_results": {"notes": ["the search could add or remove atoms at the chemical potentials given, as if from a reservoir, and the interface energy includes what that gained; had the two crystals been their only source, with pure elements left over or the alloy's proportions shifted, the same cells would give 1.39 J/m², or less if those elements reacted in turn"]}, "run_times": ["structure search with the learned potential PET-MAD (189 atoms): 974 s on 16 vCPUs (AMD EPYC).", "r²SCAN relaxation in our DFT code (189 atoms): 370 s on 16 vCPUs (Intel Xeon).", "r²SCAN single point in our DFT code (189 atoms): 2,060 s on 16 vCPUs (Intel Xeon)."]}